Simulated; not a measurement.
{"material": "A free film of monoclinic (P2₁/c) Hf0.5Zr0.5O2 with (011) faces, 8 layers of cations thick, at its crystal's own lattice, with 3 × (O added as a peroxide) on each face of the cell", "series": ["A free film of monoclinic (P2₁/c) Hf0.5Zr0.5O2 with (011) faces, 8 layers of cations thick, at its crystal's own lattice, with both faces ended alike. What changes is the ending.", "A free film of a compound in the phase monoclinic (P2₁/c) with (011) faces, 8 layers of cations thick, at its crystal's own lattice, with 3 × (O added as a peroxide) on each face of the cell. What changes is the compound.", "A free film of monoclinic (P2₁/c) Hf0.5Zr0.5O2 with (011) faces, 8 layers of cations thick, at its crystal's own lattice, with n × (O added as a peroxide) on each face of the cell. What changes is the number n.", "A free film of Hf0.5Zr0.5O2 with faces that come from the fluorite cube's {110}, 8 layers of cations thick, at its crystal's own lattice, with 3 × (O added as a peroxide) on each face of the cell. What changes is the phase and its face."], "method": "Plane-wave PAW DFT in VASP 6.6.1, with static nuclei and a 600 eV cutoff, on a neutral periodic film of Zr8Hf8O38 with 14 Å of vacuum and a dipole correction. It was cut from the crystal's r²SCAN+rVV10 structure (indexed on a cell of 5.107, 5.209 and 5.268 Å at 90.0°, 99.2° and 90.0°), with a face of 5.107 × 7.409 Å at 83.5°. Hf and Zr fill alternate planes, which cross the film. Energies are on a 3×1 k-mesh that is shifted off Γ. Levels are on a 2×2 one with Γ, which can miss a band's edge, and so are HSE06's energies, as differences from r²SCAN+rVV10's. One-shot HSE06 is HSE06's energy and levels on r²SCAN+rVV10's orbitals, without self-consistency. There is no vibrational energy, substrate or electrode. The learned potential PET-MAD, with an electrostatic term of ours, relaxed 858 arrangements of a face on 1 cut of the crystal, with the inside held, and then 48 whole films. It also relaxed 6 starts made from the forms that like films take at another thickness or strain, in a smaller cell or in a like compound, or from its own with Hf and Zr exchanged. This film comes from such a start. With steps from PET-MAD, r²SCAN+rVV10 relaxed 6 structures, and this is the lowest that keeps the phase. The others ended +0.15, +0.15, +0.20, +0.23 and +0.55 eV from it. No larger cell was searched, and no other phase unless this film or a like one fell into it. Every atom was free, with no symmetry. The other functionals' values are single points on that structure and on its crystal's. By our own marks, a film keeps its phase if at most a twentieth of its middle layers' bonds break, as few are new, and as vectors they lie within 0.42 Å of the crystal's on average. A bond that moves by over 1.2 Å counts as broken.", "known_errors": ["We have no measured energy for this sort of ending.", "The crystals' ionisation energies in HSE06, one-shot or self-consistent, against 9 from photoemission on oxides and GaN: 7% off on average (our mark is 10%), and 3 are too large in size; the changes between them are 71% off (mark 50%), and 24 of 27 go the right way. This missed our marks.", "A search with twice the effort, from another seed, found a lower form, by over 0.02 J/m², in 3 of 34 films with an ending or moved ions that keep their phase. The largest gain was 0.09 J/m², or 8% of their mean surface energy.", "The records give the forms so found, but a film with no such start may have missed as much.", "In PBEsol, Quantum ESPRESSO's energies for each area differ from VASP's by 1.1% on average, in 82 of our bare films.", "On average over the 306 of our bare Hf0.5Zr0.5O2 films that had both, one-shot HSE06 differs from self-consistent HSE06 by 0.2% in the energy for each area, +0.05 eV (+0.6%) in the ionisation energy and +0.13 eV (+2.4%) in the gap."], "thickness_at_the_crystal's_density_nm": 1.47, "r²SCAN+rVV10_phase": "Of the 84 bonds that its middle has as cut, it has broken 0, and it has made 0 new. As vectors they lie 0.08 Å from the crystal's. The coordination there is 6.7. So it keeps its phase.", "energies": {"about": "The film's energy over that of its crystal and the gases, for the area of its two faces, so it's their mean. The cell takes up 3 O2, as free molecules at 0 K.", "surface_energy_J_per_m2": {"r²SCAN+rVV10": 2.425, "r²SCAN": 2.346, "PBEsol": 2.042, "LDA": 1.877, "one-shot HSE06": 2.447, "spread_as_percent_of_the_main_value": 24}, "the_compound's_usual_phase": "monoclinic (P2₁/c)", "the_film's_energy_over_that_phase's_crystal_and_the_gases_meV_per_cation": {"r²SCAN+rVV10": 711.3, "r²SCAN": 688.2, "PBEsol": 599.0, "LDA": 550.5, "one-shot HSE06": 717.6}, "coverage": "7.98 × (O added as a peroxide) per nm²", "energy_of_the_change_from_the_bare_film_eV": {"for": "each (O added as a peroxide)", "r²SCAN+rVV10": 0.42, "r²SCAN": 0.532, "PBEsol": 0.378, "LDA": 0.094, "one-shot HSE06": 0.704, "methods_agree_on_the_sign": "yes"}}, "r²SCAN+rVV10_stress": {"about": "The film's stress beyond its crystal's, as the mean of its two faces. It's positive where a face would shrink, and x is along the cell's first axis.", "surface_stress_N_per_m": {"xx": 0.43, "yy": 2.08, "xy": 1.4}}, "levels_eV": {"the_top's_vacuum_over_the_bottom's": {"r²SCAN+rVV10": -0.04, "r²SCAN": -0.04, "PBEsol": -0.03, "LDA": -0.03}, "about_the_edges": "Against the vacuum beside each face. The film's own edges are its last filled and first empty levels, wherever in the film they lie. The crystal's edges are those of the bulk, placed by the mean potential at the middle layers' cations, so they leave out surface states and confinement.", "the_film's_own_edges": {"r²SCAN+rVV10": {"top": {"ionisation_energy": 6.03, "electron_affinity": 2.63}, "bottom": {"ionisation_energy": 6.07, "electron_affinity": 2.66}, "gap": 3.4}, "one-shot HSE06": {"top": {"ionisation_energy": 6.9, "electron_affinity": 2.09}, "bottom": {"ionisation_energy": 6.94, "electron_affinity": 2.13}, "gap": 4.81}}, "the_crystal's_edges": {"r²SCAN+rVV10": {"top": {"ionisation_energy": 6.87, "electron_affinity": 2.6}, "bottom": {"ionisation_energy": 6.91, "electron_affinity": 2.64}, "gap": 4.27}, "one-shot HSE06": {"top": {"ionisation_energy": 7.6, "electron_affinity": 2.16}, "bottom": {"ionisation_energy": 7.64, "electron_affinity": 2.19}, "gap": 5.45}}, "change_in_the_crystal's_ionisation_energy_from_the_bare_film_as_the_faces'_mean": {"r²SCAN+rVV10": 0.58, "one-shot HSE06": 0.58, "methods_agree_on_the_sign": "yes"}, "a_triplet's_energy_over_this_state_in_r²SCAN+rVV10": "about 3.8. "}, "r²SCAN+rVV10_structure": {"about": "Coordinations are Hoppe's effective ones, with their weighted bond lengths. An anion's charge is Bader's, with its hydrogens'. A face's anions are those down to 1.2 Å under its outer layer of cations.", "space_group_within_0.05_A": "P1", "its_cut_leaves_two_like_faces": true, "the_crystal": {"coordination": 6.7, "bond_A": 2.134, "bader_charge_e": 2.66, "anions": ["4 O on 3 cations at 2.09 Å, -1.31 e", "4 O on 4 cations at 2.20 Å, -1.36 e"]}, "layers_of_cations_from_the_top": {"coordination": [6.7, 7.3, 6.8, 6.7, 6.7, 6.7, 7.3, 6.7], "bond_A": [2.123, 2.17, 2.133, 2.135, 2.135, 2.132, 2.17, 2.124], "bader_charge_e": [2.61, 2.66, 2.66, 2.67, 2.66, 2.66, 2.66, 2.6]}, "spacings_between_them_A": [1.997, 1.597, 2.097, 1.576, 2.096, 1.603, 2.0], "their_changes_from_the_crystal's_percent": [-6.8, 3.9, -2.2, 2.5, -2.2, 4.3, -6.7], "each_face's_anions_and_any_foreign_ones_inside": {"top": ["1 O on 3 cations at 2.09 Å, -1.28 e", "1 O of a peroxide on 1 cation at 2.05 Å, -0.58 e", "3 O of a peroxide on 2 cations at 2.21 Å, -0.68 e", "2 O of a peroxide on 3 cations at 2.25 Å, -0.74 e"], "bottom": ["1 O on 3 cations at 2.09 Å, -1.28 e", "1 O of a peroxide on 1 cation at 2.05 Å, -0.58 e", "3 O of a peroxide on 2 cations at 2.21 Å, -0.68 e", "2 O of a peroxide on 3 cations at 2.26 Å, -0.73 e"]}, "cell_A": [[5.107, 0.0, 0.0], [0.842, 7.361, 0.0], [0.0, 0.0, 28.9]], "fractional_positions": {"O": "0.3257 0.2928 0.7579; 0.4852 0.6424 0.7533; 0.0273 0.8488 0.7476; 0.7885 0.9394 0.7242; 0.8667 0.3744 0.7236; 0.3625 0.3204 0.7074; 0.4824 0.6560 0.7021; 0.3198 0.0039 0.6690; 0.9730 0.6254 0.6647; 0.8557 0.1502 0.6562; 0.3559 0.3465 0.6255; 0.5204 0.6623 0.6208; 0.9948 0.8686 0.5978; 0.8948 0.3878 0.5931; 0.5226 0.0050 0.5875; 0.3975 0.4985 0.5393; 0.0339 0.1240 0.5361; 0.9326 0.6468 0.5304; 0.4324 0.8430 0.5004; 0.5817 0.1628 0.4995; 0.0752 0.3664 0.4696; 0.9750 0.8851 0.4652; 0.6064 0.5089 0.4599; 0.4801 0.0038 0.4119; 0.1146 0.6208 0.4080; 0.0126 0.1452 0.4023; 0.4950 0.3441 0.3785; 0.6579 0.6606 0.3743; 0.1509 0.8638 0.3442; 0.0370 0.3818 0.3357; 0.6817 0.0064 0.3306; 0.5259 0.3535 0.2967; 0.6488 0.6913 0.2922; 0.1424 0.6385 0.2767; 0.2188 0.0704 0.2765; 0.9766 0.1545 0.2523; 0.5215 0.3725 0.2460; 0.6851 0.7257 0.2421", "Hf": "0.1356 0.5666 0.7295; 0.6776 0.4240 0.6597; 0.1598 0.1317 0.6053; 0.7593 0.9213 0.5328; 0.2417 0.6294 0.4783; 0.8409 0.4184 0.4054; 0.3263 0.1368 0.3495; 0.9254 0.8922 0.2821", "Zr": "0.0835 0.1193 0.7192; 0.6788 0.8739 0.6508; 0.1686 0.5926 0.5946; 0.7663 0.3806 0.5220; 0.2498 0.0893 0.4676; 0.8465 0.8789 0.3953; 0.3324 0.5859 0.3403; 0.8753 0.4434 0.2693"}}, "notes_on_the_results": {"doubts": ["It lies on another cut of the crystal than the one that breaks the fewest bonds, on which it ended higher or left its phase. Like films may lie on either cut, and a difference between them can be mainly due to that.", "The bare film that its change counts from lies on another cut of the crystal, so that change includes rearranging the film from one cut to the other."]}, "run_times": ["a crystal's r²SCAN+rVV10 relaxation in VASP, with steps from PET-MAD (12 atoms): 255 s on 16 vCPUs (AMD EPYC).", "a search of the faces with the learned potential PET-MAD, 5 runs (48 to 54 atoms): 185 to 399 s each on 16 vCPUs (AMD EPYC, Intel Xeon).", "a film's r²SCAN+rVV10 relaxation in VASP, with steps from PET-MAD, 7 runs (48 to 54 atoms): 371 to 1,366 s each on 16 vCPUs (AMD EPYC, Intel Xeon).", "relaxations with the learned potential PET-MAD, 6 runs (48 to 54 atoms): 25 to 35 s each on 8 vCPUs (AMD EPYC, Intel Xeon).", "a film's single points in VASP, in r²SCAN+rVV10, r²SCAN, PBEsol and the LDA, with Bader's charges by critic2, 2 runs (48 to 54 atoms): 821 to 848 s each on 16 vCPUs (AMD EPYC, Intel Xeon).", "a film's r²SCAN+rVV10 single point in VASP, as a triplet (54 atoms): 2,225 s on 16 vCPUs (AMD EPYC).", "a film's one-shot HSE06 single point in VASP, after one in r²SCAN+rVV10, 2 runs (48 to 54 atoms): 724 to 749 s each on 16 vCPUs (AMD EPYC, Intel Xeon).", "a crystal's single points in VASP, in r²SCAN+rVV10, r²SCAN, PBEsol and the LDA, with Bader's charges by critic2 (12 atoms): 194 s on 8 vCPUs (Intel Xeon).", "a crystal's one-shot HSE06 single point in VASP, after one in r²SCAN+rVV10, 2 runs (12 atoms): 210 to 284 s each on 8 vCPUs (AMD EPYC).", "a crystal's single points in VASP, in r²SCAN+rVV10, r²SCAN, PBEsol and the LDA, with Bader's charges by critic2 (12 atoms): 322 s on 16 vCPUs (AMD EPYC).", "a film's HSE06 single point in VASP, after one in r²SCAN+rVV10 (48 atoms): 6,863 s on 32 vCPUs (AMD EPYC).", "a crystal's HSE06 single point in VASP, after one in r²SCAN+rVV10 (12 atoms): 754 s on 32 vCPUs (Intel Xeon).", "a molecule's r²SCAN+rVV10 relaxation in VASP, with steps from PET-MAD, and its single points in the other functionals (2 atoms): 832 s on 16 vCPUs (AMD EPYC)."]}